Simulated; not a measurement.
{"formula": "SrPt2AlSn", "space_group": "P4/nmm", "property": "Mössbauer parameters", "of": {"nucleus": "119Sn"}, "method": {"name": "r²SCAN", "program": "dft", "known_error": "In our tests its isomer shifts missed 27 measured ones by 0.12 mm/s on average, and its splittings were typically a quarter off, and too large for tin(II)."}, "notes": ["The parameters are for atoms at rest. Velocities are for the γ ray of 23.87 keV. The splitting has the sign of eQVzz, for the excited level's tabulated quadrupole moment Q of −132 mb (Stone, IAEA, INDC(NDS)-0833, 2021).", "The isomer shift is against CaSnO₃ or SnO₂, from the density at the nucleus by a straight line that is fitted to the measured shifts of 27 sites. How well it ranks similar crystals hasn't been tested.", "Spin–orbit coupling is left out, which can move the gradients at and beside Pt and Sn. In our tests it moved some heavy elements' by next to nothing, and Bi's in Bi₂Se₃ by over half."], "caution": "The crystal's structure or ground state is in some doubt; see the notes after the results.", "values": {"sites": {"Sn": {"isomer_shift_mm_per_s": 1.7, "quadrupole_splitting_mm_per_s": 0.15, "Vzz_1e21_V_per_m2": -1.83, "asymmetry": 0, "Vzz_axis": "along c (towards a neighbouring Pt)"}}}, "structure": {"origin_choice": 2, "cell": {"a": 4.43, "c": 10.934}, "sites": [["Sr", "2c", 0.25, 0.25, 0.2556], ["Pt", "2a", 0.75, 0.25, 0], ["Pt", "2c", 0.25, 0.25, 0.6156], ["Al", "2b", 0.75, 0.25, 0.5], ["Sn", "2c", 0.25, 0.25, 0.8644]], "relaxed_in": "r²SCAN", "starting_structure": "a guess, made by putting other elements into a known structure and scaling its cell"}, "ground_state": {"method": "r²SCAN", "program": "dft", "energy_above_hull_meV_per_atom": 77, "magnetic_order": "none"}, "notes_on_the_results": {"notes": ["By Löwdin's projections, Sn's valence shell holds 1.36 s and 2.80 p electrons, of which the p orbital along the axis of Vzz holds 0.92 electrons, and the two across it 0.94 each on average. These counts move charge from anions to cations, so they compare only between sites with like neighbours, and to about 0.03 electron. In our tests an imbalance of under 0.2 electron followed the gradient poorly. In a few test crystals an s electron was worth about +3.6 mm/s of shift, and a p electron −0.4.", "The remaining notes are on the crystal's structure and ground state.", "The crystal's relaxation moved far from the starting structure."]}, "run_times": {"this_property": ["r²SCAN single point with electric field gradients (10 atoms, 1,960 k-points): 14 s on 16 vCPUs (AMD EPYC).", "r²SCAN single point with electric field gradients (10 atoms, 800 k-points): 32 s on 4 vCPUs (AMD EPYC).", "r²SCAN single point (10 atoms, 384 k-points): 24 s on 4 vCPUs (AMD EPYC).", "Together these used 7.5 vCPU-minutes."]}}